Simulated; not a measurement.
{"formula": "La2PdZn4Ga3", "space_group": "P-4m2", "property": "orbital make-up of the electronic states", "method": {"name": "r²SCAN, with Löwdin's projections of the states", "program": "our DFT code", "known_error": "In our tests on 61 crystals, our DFT code and VASP agreed within 0.05 eV on a centre and 1 point on a share nine times in ten, but another choice of orbitals often changes a share by 10 to 60% of itself, and typically moves a centre by 0.1 eV, or by 0.3 for an early metal's d and 0.7 for a metal's p."}, "notes": ["Our DFT code projects the states on free atoms' orbitals, made orthogonal by Löwdin's method, and our own script averages over energy, so counts and shares are approximate.", "A shell's centre is the mean energy of the middle 80% of its filled states, over all its element's atoms, and its marks are the means around their 10% and 90% points. Its count includes its share of the bonds, so a formally empty shell has one too.", "In our tests against measurement (in arXiv:1505.05245 and arXiv:2007.11150), r²SCAN put the d states of Zn and Cd 1.6 to 3.2 eV too high.", "Energies are from the Fermi level, and states are counted down to −12 eV, or −17 for La 5d, Zn 3d, Ga 4s and Ga 4p. A shell may have gaps between its marks, so its centre is a mean and needn't be a level. Weight in a distant band can pull a mark far out, and the centre too.", "Densities of states are of both spins, and are converged to about 5%, except beside narrow peaks and in dips. Those at the Fermi level are averaged over about 0.1 eV, so beside a steep edge they take in its tail.", "The rest of the states lies in shells that aren't named, such as most elements' outer s, or in no orbital, as between the atoms. Most metals' empty p shells aren't projected on, so their neighbours' counts and shares take in part of that weight.", "The d shell of La is wide enough to take in part of the neighbours' states, so its weight in the filled states and at the Fermi level can be too high.", "The f shell of La is empty in the free atom, so its count is mixed in from other states, and its weight in the filled states and at the Fermi level depends much on the projection."], "values": {"filled_shells": {"La 5d": {"electrons_per_atom": 2.3, "centre_eV": -2.29, "lower_mark_eV": -6.8, "upper_mark_eV": -0.3}, "La 4f": {"electrons_per_atom": 0.2, "centre_eV": -1.6, "lower_mark_eV": -4.9, "upper_mark_eV": -0.2}, "Pd 4d": {"electrons_per_atom": 9.4, "centre_eV": -3.08, "lower_mark_eV": -4.6, "upper_mark_eV": -1.8}, "Zn 3d": {"electrons_per_atom": 9.9, "centre_eV": -7.45, "lower_mark_eV": -7.8, "upper_mark_eV": -7.2}, "Ga 4s": {"electrons_per_atom": 1.4, "centre_eV": -6.49, "lower_mark_eV": -8.7, "upper_mark_eV": -2.3}, "Ga 4p": {"electrons_per_atom": 2.9, "centre_eV": -2.42, "lower_mark_eV": -6.2, "upper_mark_eV": -0.6}}, "states_at_the_fermi_level_per_eV_per_atom": 0.39, "mean_states_per_eV_per_atom_in_ranges_from_the_fermi_level": {"−1.5 to 0 eV": 0.51, "−0.3 to 0 eV": 0.35, "0 to 0.3 eV": 0.47, "0 to 1.5 eV": 0.35}, "shares_at_the_fermi_level_percent": {"La 5d": 39, "Ga 4p": 29, "Pd 4d": 5, "La 4f": 5, "Ga 4s": 2, "Zn 3d": 1, "the rest": 19}, "states_at_the_fermi_level_per_eV_per_atom_of_its_element": {"La 5d": 0.77, "La 4f": 0.089, "Pd 4d": 0.2, "Zn 3d": 0.013, "Ga 4s": 0.029, "Ga 4p": 0.37}}, "structure": {"cell": {"a": 4.364, "c": 10.221}, "sites": [["La", "2g", 0, 0.5, 0.2483], ["Pd", "1a", 0, 0, 0], ["Zn", "1c", 0.5, 0.5, 0.5], ["Zn", "1d", 0, 0, 0.5], ["Zn", "2g", 0, 0.5, 0.8751], ["Ga", "1b", 0.5, 0.5, 0], ["Ga", "2g", 0, 0.5, 0.6333]], "relaxed_in": "r²SCAN", "starting_structure": "a calculated one from the Alexandria database"}, "ground_state": {"method": "r²SCAN", "program": "our DFT code", "energy_above_hull_meV_per_atom": 34, "magnetic_order": "none"}, "notes_on_the_results": {"notes": ["Within 1.5 eV of the Fermi level the density of states, per eV and atom and averaged over about 0.1 eV, is highest (0.63) at −1.30 eV. It stays above half of that from −2.23 to +0.93 eV, which reaches beyond those 1.5 eV. Within 1.5 eV of the Fermi level it is lowest (0.23) at +1.45 eV."]}, "run_times": {"this_property": ["Our DFT code, r²SCAN single point with density of states (10 atoms, 256 k-points, 1,575-point k-mesh for the density of states): 37 s on 16 vCPUs (AMD EPYC)."]}}